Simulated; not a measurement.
{"formula": "Y3Mg3Pt2Ag", "space_group": "P-62m", "property": "relaxed structure and formation energy", "method": {"name": "r²SCAN", "program": "dft", "known_error": "On alloys and other crystals with few anions or none in our tests, it missed measured formation enthalpies by 0.05 eV per atom and volumes by 1.5% on average. Its competing phases and elements may have used any of our builds. Put on one zero, their energies agreed within 0.13 meV per atom in nine of ten, but about one magnetic run in fifty ended in another state."}, "notes": ["A learned potential took the relaxation's first steps, and DFT finished it. No distortion of lower symmetry was looked for, except any that an order of spins or orbitals brings, so the crystal may be unstable against one.", "The values with spin–orbit coupling rest on a further run, with no atom moved. All the others leave it out.", "The hull is built from a list of measured and predicted phases of these elements, in the same method. Most of those were relaxed by a learned potential and then loosely by DFT, which in a few left the potential's cell as it was.", "In our tests the cohesive energies of 22 transition metals missed by 0.4 eV per atom on average, and a compound carries its elements' errors in proportion.", "The states at the Fermi level are averaged over about 0.1 eV.", "The formation energy is relative to hcp Y (ferromagnetic in r²SCAN, unlike the real metal; the moments lower that metal by about 40 meV per Y atom), hcp Mg, fcc Pt and fcc Ag.", "Our list of phases has no other structure of this formula, so none was compared."], "values": {"formation_energy_eV_per_atom": -0.764, "energy_above_hull_meV_per_atom": 8, "cohesive_energy_eV_per_atom": 4.29, "band_gap_eV": 0.0, "states_at_fermi_level_per_eV_per_atom": 0.77, "unenhanced_sommerfeld_coefficient_mJ_per_K2_per_mol_of_atoms": 1.81, "density_g_per_cm3": 7.08, "volume_Å3_per_atom": 21.82, "magnetic_order": "none", "formation_energy_with_spin_orbit_eV_per_atom": -0.757, "band_gap_with_spin_orbit_eV": 0.0, "states_at_fermi_level_with_spin_orbit_per_eV_per_atom": 0.74, "dimensions_of_bonding": 3, "is_polar": false, "nearest_neighbours_Å": {"Mg–Ag": 2.76, "Mg–Pt": 2.86, "Y–Pt": 3.02}, "neighbours": {"Y": "4 Pt at 3.02 Å, 1 Ag at 3.15 Å and 6 Mg (2 at 3.18 and 4 at 3.41 Å)", "Mg": "2 Ag at 2.76 Å, 2 Pt at 2.86 Å, 6 Y (2 at 3.18 and 4 at 3.41 Å) and 2 Mg at 3.27 Å", "Pt": "3 Mg at 2.86 Å and 6 Y at 3.02 Å", "Ag": "6 Mg at 2.76 Å and 3 Y at 3.15 Å"}, "shortest_distances_of_other_pairs_Å": {"Y–Y": 3.9}, "lowest_mixture_of_other_formulas": [{"formula": "YMgPt", "space_group": "Pnma", "share_of_atoms": 0.667, "formation_energy_eV_per_atom": -1.016, "structure_is_from": "our own calculations"}, {"formula": "YMgAg", "space_group": "P-62m", "share_of_atoms": 0.333, "formation_energy_eV_per_atom": -0.284, "structure_is_from": "the Materials Project"}], "energy_above_that_mixture_meV_per_atom": 8}, "structure": {"cell": {"a": 7.507, "c": 4.023}, "sites": [["Y", "3f", 0.4199, 0, 0], ["Mg", "3g", 0.7488, 0, 0.5], ["Pt", "2d", "1/3", "2/3", 0.5], ["Ag", "1a", 0, 0, 0]], "relaxed_in": "r²SCAN", "before_relaxation": {"source": "a calculated one from the Open Quantum Materials Database", "space_group": "P-62m", "cell": {"a": 7.508, "c": 4.064}, "sites": [["Y", "3f", 0.4198, 0, 0], ["Mg", "3g", 0.7465, 0, 0.5], ["Pt", "2d", "1/3", "2/3", 0.5], ["Ag", "1a", 0, 0, 0]]}}, "notes_on_the_results": {"notes": ["No lower state came from starting with parallel or opposed spins."]}, "run_times": {"relaxation_and_ground_state": ["The learned potential PET-MAD, first guess at the structure, which DFT may not use (9 atoms): 10 s on 4 vCPUs (Intel Xeon).", "r²SCAN single point, 12 runs (9 atoms): from 11 s (225 k-points, light settings) to 32 s (225 k-points, spin-polarised, light settings) on 4 vCPUs (AMD EPYC), summing to 3.8 min.", "r²SCAN single point, 7 runs (spin-polarised, light settings): from 12 s (18 atoms, 5×5×5 k-mesh) to 38 s (18 atoms, 180 k-points) on 16 vCPUs (AMD EPYC), summing to 2.9 min.", "r²SCAN relaxation (9 atoms, 225 k-points, 6 steps): 24 s on 4 vCPUs (AMD EPYC).", "r²SCAN relaxation (9 atoms, 588 k-points, 5 steps): 14 s on 16 vCPUs (AMD EPYC).", "r²SCAN single point with band energies (9 atoms, 270 k-points, bands at 120 k-points): 12 s on 16 vCPUs (AMD EPYC).", "r²SCAN single point with density of states (9 atoms, 112 k-points, 896-point k-mesh for the density of states): 19 s on 4 vCPUs (AMD EPYC).", "r²SCAN+SOC single point with density of states (9 atoms, 112 k-points, 896-point k-mesh for the density of states): 15 s on 16 vCPUs (AMD EPYC).", "Together these used 75 vCPU-minutes."]}}